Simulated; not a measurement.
{"film": "amorphous silicon oxycarbide with 9% C and no H", "guest": "Nb", "charge": "+1", "method": "Plane-wave PAW DFT in our DFT code, at Γ, in fixed periodic cells with one added atom of the guest. Many starts were proposed by a learned potential, and r²SCAN found every structure here, with a cutoff of 330 eV, coarse grids and a held total spin. Energies are single points at those structures, with a free spin and the program's search for lower electronic states, in r²SCAN, r²SCAN+rVV10 and PBEsol at 570 eV, and in HSE06 and DD-PBE0 at 510 eV. (The cutoffs are smooth, and the program's warnings quote their upper ends, 10% higher.) Another method may prefer another site, spin or path than r²SCAN's. DD-PBE0 is PBE0 with 1/ε∞ of exact exchange, here 0.39. A full shell with a wide gap was tested for a magnetic state only in r²SCAN. There is no spin–orbit coupling, and no thermal or zero-point term. A cell's highest filled and lowest empty Kohn–Sham levels are given where they lie at the guest, shifted for its images, which can put them outside the gap.", "cells": "The film is modelled by 5 periodic cells, with no surface, which were chosen from 12 for a low energy and a wide gap. Each was built from chosen groups, with no dangling bond, by Wooten, Winer and Weaire's bond switching on our own rough springs, at a chosen 2.3 g/cm³, so its chemistry is assumed, and a deposited film has more defects. The learned potential PET-MAD-S 1.6 then relaxed each, with or without a brief anneal, and kept whichever of 50 or more local disturbances lowered it, and r²SCAN+rVV10 relaxed it to zero stress. This record uses 3 of them.", "check_against_measurements": "This film and charge haven't been checked. In the method's main check, which it missed, singly charged ions' barriers in SiO₂ and As₂Se₃ were about a quarter too low. Six looser comparisons were from 56% too low to 31% too high, and four disputed or doubtful measurements were missed by factors of 2 to 9.", "known_errors": "Cells' barriers scatter by a median 21% of their mean. A missed chain leaves a barrier too high, and a missed site too low. Searched twice as hard from another seed, 11 barriers under 2.8 eV moved by a mean of 7% (37% at worst). Higher ones are usually too high: 11 moved by a mean of 12% (39% at worst), mostly downwards. The RPA, at r²SCAN's structures, differed from 113 full shells' barriers by a mean of 4%, and VASP's r²SCAN from 14 barriers by 1%. In cells four times as large, 9 barriers at charge +1 moved by a mean of 1.4%, and 3 other saddles weren't found again. Real films have rarer and deeper traps, and other defects, than a few small cells do.", "film_alone": {"atoms_in_a_cell": {"Si": 42, "C": 10, "O": 64}, "density_g_per_cm3": 2.38, "r²SCAN_permittivity_at_Γ_as_a_median_of_three_cells": {"static": 4.67, "optical": 2.57}, "gap_at_Γ_eV": {"r²SCAN": 5.34, "r²SCAN+rVV10": 5.29, "PBEsol": 4.69, "HSE06": 6.15, "DD-PBE0": 8.11}}, "definitions": "A cell's barrier is the highest top on the lowest chain of hops found that takes the guest from its lowest site to a site at least 10 Å away, and counts from the lowest site. The search, in r²SCAN, pulled the guest from the low sites in many directions, ran elastic bands between some of them, converged the saddles that mattered, and relaxed to both sides of each. The other methods were run only at the first site and r²SCAN's one or two highest tops, so they can miss their own highest. It's that atom's own barrier, with no field and no other defect. The charge is the whole cell's, and the barrier has no correction for its images. The film's strain energy is that of its atoms as they stand, with the guest taken away, over the untouched film. Its lasting change compares the last site with the first, each emptied and relaxed. Two of the film's atoms count as bonded up to 0.33 Å over their covalent radii's sum, unless both are Si, Ge, B or P and they share two or more N, O or C neighbours. A bond is listed as broken or made only if their distance also changes by over 0.5 Å, and a metal's contacts with metals, Si or Ge aren't listed.", "this_charge's_mean_energy_over_the_stablest_at_mid-gap_eV": {"r²SCAN": 0.0, "HSE06": 0.0}, "mean_barrier_eV": {"r²SCAN": 3.08, "r²SCAN+rVV10": 3.04, "PBEsol": 2.68, "HSE06": 3.12, "DD-PBE0": 3.24}, "methods_spread_percent_of_r²SCAN's": 18, "methods_agree_on_the_cells'_order": false, "rates": {"about": "log₁₀ of the rate a second of such a move, from each method's mean barrier, with an assumed prefactor of 10¹³ a second, no field, and the film and the charge unchanged. An error of 0.2 eV is 1.5 powers of ten at 400 °C.", "100 °C": {"r²SCAN": -28.6, "r²SCAN+rVV10": -28.1, "PBEsol": -23.2, "HSE06": -29.1, "DD-PBE0": -30.8, "r²SCAN's_slowest_and_fastest_cells": [-32.5, -23.5]}, "400 °C": {"r²SCAN": -10.1, "r²SCAN+rVV10": -9.8, "PBEsol": -7.1, "HSE06": -10.4, "DD-PBE0": -11.3, "r²SCAN's_slowest_and_fastest_cells": [-12.2, -7.2]}}, "by_cell": {"cell 1": {"search": "8 paths that a learned potential proposed, 206 pulls (8 of them drawing together atoms of the film that had lost a bond) and 7 bands met 117 sites and 25 converged saddles, in 7,066 force calls, of which the last 3,598 gained little or nothing.", "barrier_eV": {"r²SCAN": 2.7, "r²SCAN+rVV10": 2.66, "PBEsol": 2.4, "HSE06": 2.87, "DD-PBE0": 3.16}, "r²SCAN": {"lowest_site": {"film's_bonds_changed": {"broken": {"Si–O": 1}}, "neighbours_Å": "O 1.84, O 2.15, O 2.32, Si 2.55", "guest's_Bader_charge_e": 1.57, "cell's_moment_μB": 2.0, "guest's_Hirshfeld_moment_μB": 1.73, "highest_filled_level": {"over_the_film's_valence_edge_eV": 1.02, "share_on_the_guest": 0.78}, "lowest_empty_level": {"over_the_film's_valence_edge_eV": 2.88, "share_on_the_guest": 0.65}, "film's_strain_energy_eV": 5.0, "atoms_within_3.6_Å_of_the_guest_xyz": "O 1.70 -0.08 0.70; O -0.81 0.93 -1.76; O -1.68 1.56 0.37; Si -1.20 -0.78 2.10; Si -1.21 2.41 -1.01; O 0.16 3.10 -0.52; Si 2.43 -0.17 2.19; Si -1.70 0.12 -2.93; O -2.75 -1.06 1.71; Si -1.81 2.17 1.96; C -1.35 0.85 3.14"}, "highest_top": {"distance_from_the_lowest_site_Å": 9.6, "film's_bonds_changed_since_then": {"broken": {"Si–O": 1}, "made": {"Si–O": 1}}, "neighbours_Å": "O 1.90, O 2.25, O 2.37, Si 2.39, C 2.68", "guest's_Bader_charge_e": 1.6, "cell's_moment_μB": 2.0, "guest's_Hirshfeld_moment_μB": 1.49, "highest_filled_level": {"over_the_film's_valence_edge_eV": 1.82, "share_on_the_guest": 0.61}, "lowest_empty_level": {"over_the_film's_valence_edge_eV": 3.11, "share_on_the_guest": 0.61}, "film's_strain_energy_eV": 5.67, "atoms_within_3.6_Å_of_the_guest_xyz": "O -0.05 0.44 1.85; O 0.82 -1.87 -0.97; O -1.71 1.10 -1.21; Si -0.33 -2.35 0.28; C -2.22 -1.49 -0.23; Si -1.55 0.08 2.37; Si -2.81 0.27 -0.26; O -2.60 0.77 1.27; Si 2.44 -1.53 -0.84; O 2.91 -0.98 0.61; O 0.79 2.98 -0.82; O 2.66 -0.31 -1.83; O -2.00 -1.49 2.50; O -1.28 3.26 0.69; O 0.64 0.05 -3.53"}, "hops": [{"top_eV": 1.95, "neighbours_at_the_top_Å": "O 1.98, O 2.23, O 2.29", "next_site_eV": 0.12, "neighbours_there_Å": "O 1.90, O 2.27, O 2.43, Si 2.64", "guest_moves_Å": 1.2, "film's_largest_move_Å": 1.9}, {"top_eV": 2.12, "neighbours_at_the_top_Å": "O 2.29, O 2.75, O 2.76, O 2.88", "next_site_eV": 1.33, "neighbours_there_Å": "O 2.30, O 2.33, O 2.44, O 2.56", "guest_moves_Å": 9.2, "film's_largest_move_Å": 1.0, "lesser_sites_passed": 6}, {"top_eV": 1.94, "neighbours_at_the_top_Å": "O 2.27", "next_site_eV": 1.35, "neighbours_there_Å": "O 2.10, O 2.20, O 2.29, O 2.44", "guest_moves_Å": 2.9, "film's_largest_move_Å": 0.4}, {"top_eV": 2.13, "neighbours_at_the_top_Å": "O 2.12, O 2.31, O 2.32, O 2.35, Si 2.42, C 2.96", "next_site_eV": 1.51, "neighbours_there_Å": "O 2.15, O 2.26, O 2.31, Si 2.37, O 2.38, C 2.46", "guest_moves_Å": 2.0, "film's_largest_move_Å": 0.7, "lesser_sites_passed": 1}, {"top_eV": 2.35, "neighbours_at_the_top_Å": "O 2.24, O 2.25, O 2.25, O 2.33, C 2.34, Si 2.37, O 2.58", "next_site_eV": 1.32, "neighbours_there_Å": "O 1.97, O 2.15, C 2.24, O 2.26, O 2.40, Si 2.51, O 2.83", "guest_moves_Å": 0.8, "film's_largest_move_Å": 1.5}, {"top_eV": 2.7, "neighbours_at_the_top_Å": "O 1.90, O 2.25, O 2.37, Si 2.39, C 2.68", "next_site_eV": 1.4, "neighbours_there_Å": "O 1.87, O 2.21, O 2.24, O 2.32, Si 2.49", "guest_moves_Å": 3.0, "film's_largest_move_Å": 1.4, "lesser_sites_passed": 1}], "film's_bonds_changed_at_the_end": {"broken": {"Si–O": 1}, "made": {"Si–O": 1}}, "lasting_change_in_the_film_eV": 0.0}}, "cell 2": {"search": "7 paths that a learned potential proposed, 458 pulls (99 of them drawing together atoms of the film that had lost a bond) and 14 bands met 217 sites and 41 converged saddles, in 17,311 force calls, of which the last 7,323 gained little or nothing.", "barrier_eV": {"r²SCAN": 3.18, "r²SCAN+rVV10": 3.14, "PBEsol": 2.79, "HSE06": 3.06, "DD-PBE0": 2.97}, "r²SCAN": {"lowest_site": {"film's_bonds_changed": {"broken": {"Si–C": 1, "Si–O": 2}}, "neighbours_Å": "O 1.86, O 1.86, C 2.18, O 2.36, O 2.46, Si 2.52, O 2.65", "guest's_Bader_charge_e": 2.17, "cell's_moment_μB": 0, "highest_filled_level": {"over_the_film's_valence_edge_eV": 0.86, "share_on_the_guest": 0.35}, "lowest_empty_level": {"over_the_film's_valence_edge_eV": 2.68, "share_on_the_guest": 0.59}, "film's_strain_energy_eV": 10.0, "atoms_within_3.6_Å_of_the_guest_xyz": "O 1.53 -0.89 0.56; O -1.49 -0.90 0.66; C -0.37 0.60 -2.07; O -1.42 1.89 -0.10; O 1.48 1.85 -0.69; Si -0.39 -1.20 -2.18; O -0.07 1.68 2.05; Si -2.00 1.35 -1.59; Si 0.83 1.93 -2.25; Si -0.89 2.77 1.15; Si 2.02 -2.46 0.58; Si -3.11 -1.02 0.34; O 0.65 -3.23 0.22"}, "highest_top": {"distance_from_the_lowest_site_Å": 1.1, "film's_bonds_changed_since_then": {"made": {"Si–O": 2}}, "neighbours_Å": "O 1.88, O 1.99, O 2.21, Si 2.34, O 2.41, C 2.89", "guest's_Bader_charge_e": 1.63, "cell's_moment_μB": 0.0, "guest's_Hirshfeld_moment_μB": 0.07, "highest_filled_level": {"over_the_film's_valence_edge_eV": 1.83, "share_on_the_guest": 0.56}, "lowest_empty_level": {"over_the_film's_valence_edge_eV": 3.39, "share_on_the_guest": 0.59}, "film's_strain_energy_eV": 7.99, "atoms_within_3.6_Å_of_the_guest_xyz": "O 1.58 -0.51 0.88; O -1.54 -0.73 -1.03; O -0.22 2.13 0.53; Si 1.22 1.94 -0.48; O 0.52 -2.32 -0.42; Si 2.04 -1.87 0.10; Si -0.64 -0.37 -2.69; C -0.48 1.41 -2.47; Si -3.14 -0.34 -0.64; O -3.21 0.14 0.95"}, "hops": [{"top_eV": 3.18, "neighbours_at_the_top_Å": "O 1.88, O 1.99, O 2.21, Si 2.34, O 2.41, C 2.89", "next_site_eV": 2.12, "neighbours_there_Å": "O 1.86, O 1.97, O 2.05, Si 2.36, O 2.61, O 2.80", "guest_moves_Å": 1.5, "film's_largest_move_Å": 3.7, "lesser_sites_passed": 2}, {"top_eV": 2.8, "neighbours_at_the_top_Å": "O 1.91, O 1.97, O 2.26, Si 2.32, O 2.74", "next_site_eV": 0.36, "neighbours_there_Å": "O 1.86, O 2.21, O 2.26, Si 2.38, O 2.87", "guest_moves_Å": 1.3, "film's_largest_move_Å": 1.4, "lesser_sites_passed": 2}, {"top_eV": 2.59, "neighbours_at_the_top_Å": "C 2.46, Si 2.48, O 2.51, O 2.53, O 2.59, Si 2.83", "next_site_eV": 2.95, "neighbours_there_Å": "O 2.31, O 2.33, O 2.39, Si 2.46, C 2.46, Si 2.79", "guest_moves_Å": 3.1, "film's_largest_move_Å": 1.3, "lesser_sites_passed": 1}, {"top_eV": 2.71, "neighbours_at_the_top_Å": "O 2.13, O 2.14, O 2.24, O 2.31, Si 2.45", "next_site_eV": 1.12, "neighbours_there_Å": "O 1.67, O 2.25, O 2.30, O 2.31, Si 2.48, Si 2.54", "guest_moves_Å": 2.3, "film's_largest_move_Å": 2.4, "lesser_sites_passed": 2}, {"top_eV": 2.82, "neighbours_at_the_top_Å": "O 1.69, O 2.22, Si 2.54, O 2.55, O 2.67, Si 2.94", "next_site_eV": 1.84, "neighbours_there_Å": "O 1.69, O 2.19, O 2.39, Si 2.45, C 2.48, Si 2.85", "guest_moves_Å": 2.1, "film's_largest_move_Å": 1.0, "lesser_sites_passed": 1}, {"top_eV": 2.55, "neighbours_at_the_top_Å": "O 1.69, O 2.27, O 2.37, O 2.61, O 2.66", "next_site_eV": 2.58, "neighbours_there_Å": "O 1.69, O 2.25, O 2.30, O 2.33, O 2.85", "guest_moves_Å": 2.7, "film's_largest_move_Å": 0.6, "lesser_sites_passed": 2}], "film's_bonds_changed_at_the_end": {"broken": {"Si–O": 2}, "made": {"Si–C": 1, "Si–O": 2}}, "lasting_change_in_the_film_eV": 0.0}}, "cell 3": {"search": "9 paths that a learned potential proposed, 407 pulls (43 of them drawing together atoms of the film that had lost a bond) and 20 bands met 189 sites and 57 converged saddles, in 15,199 force calls, of which the last 7,912 gained little or nothing.", "barrier_eV": {"r²SCAN": 3.37, "r²SCAN+rVV10": 3.32, "PBEsol": 2.85, "HSE06": 3.44, "DD-PBE0": 3.59}, "r²SCAN": {"lowest_site": {"film's_bonds_changed": {"broken": {"Si–C": 2}}, "neighbours_Å": "C 2.18, O 2.21, C 2.24, O 2.30, O 2.41", "guest's_Bader_charge_e": 1.75, "cell's_moment_μB": 2.0, "guest's_Hirshfeld_moment_μB": 1.66, "highest_filled_level": {"over_the_film's_valence_edge_eV": 1.44, "share_on_the_guest": 0.68}, "lowest_empty_level": {"over_the_film's_valence_edge_eV": 2.6, "share_on_the_guest": 0.71}, "film's_strain_energy_eV": 4.05, "atoms_within_3.6_Å_of_the_guest_xyz": "C 0.24 2.03 0.75; O 1.60 -0.68 1.35; C -2.24 -0.12 0.12; O -0.67 -2.05 0.79; O -1.04 1.52 -1.55; Si -2.27 0.35 -1.65; Si -1.04 2.74 -0.35; Si -2.34 -1.81 0.71; O 1.80 -2.48 -0.61; O -1.57 -0.84 -2.60; Si -0.21 1.90 2.53; Si 2.19 -2.19 0.93; Si -2.81 1.18 1.33; O 0.62 0.72 3.30; O -1.78 1.40 2.60; Si 1.89 2.82 0.62"}, "highest_top": {"distance_from_the_lowest_site_Å": 8.8, "film's_bonds_changed_since_then": {"broken": {"Si–O": 2}, "made": {"Si–O": 1, "Si–C": 2}}, "neighbours_Å": "O 1.96, O 2.15, O 2.30, O 2.35, Si 2.44, O 2.64", "guest's_Bader_charge_e": 1.72, "cell's_moment_μB": 2.0, "guest's_Hirshfeld_moment_μB": 1.63, "highest_filled_level": {"over_the_film's_valence_edge_eV": 1.55, "share_on_the_guest": 0.71}, "lowest_empty_level": {"over_the_film's_valence_edge_eV": 3.06, "share_on_the_guest": 0.71}, "film's_strain_energy_eV": 7.57, "atoms_within_3.6_Å_of_the_guest_xyz": "O -1.89 -0.33 -0.40; O -0.71 1.07 -1.73; O 2.29 -0.17 -0.15; O 1.20 0.48 1.96; Si -1.77 1.11 1.26; O -0.54 -2.06 1.56; Si 2.45 -0.50 1.48; Si 2.56 0.66 -1.57; O 1.66 2.00 -1.65; Si -2.62 0.66 -1.59; O -2.25 -0.08 2.23; Si 0.12 2.42 -2.05; O 1.98 -1.96 1.89; Si -2.11 -1.72 2.01; O 2.18 -0.33 -2.76"}, "hops": [{"top_eV": 2.74, "neighbours_at_the_top_Å": "O 2.09, O 2.21, O 2.63", "next_site_eV": 1.45, "neighbours_there_Å": "O 1.86, O 2.28, O 2.30, Si 2.56", "guest_moves_Å": 2.9, "film's_largest_move_Å": 2.9, "lesser_sites_passed": 2}, {"top_eV": 2.66, "neighbours_at_the_top_Å": "O 1.79, Si 2.55", "next_site_eV": 1.89, "neighbours_there_Å": "O 1.89, O 2.10, Si 2.54", "guest_moves_Å": 2.5, "film's_largest_move_Å": 0.5}, {"top_eV": 2.7, "neighbours_at_the_top_Å": "O 2.21, O 2.30", "next_site_eV": 2.52, "neighbours_there_Å": "O 1.96, O 2.29, O 2.35, O 2.47, Si 2.61", "guest_moves_Å": 5.8, "film's_largest_move_Å": 1.2, "lesser_sites_passed": 7}, {"top_eV": 2.89, "neighbours_at_the_top_Å": "O 2.26, O 2.30, O 2.44, O 2.47", "next_site_eV": 2.08, "neighbours_there_Å": "O 1.96, O 2.23, O 2.37, O 2.48, O 2.56, Si 2.56", "guest_moves_Å": 4.8, "film's_largest_move_Å": 1.2, "lesser_sites_passed": 4}, {"top_eV": 3.37, "neighbours_at_the_top_Å": "O 1.96, O 2.15, O 2.30, O 2.35, Si 2.44, O 2.64", "next_site_eV": 1.36, "neighbours_there_Å": "O 1.99, O 2.30, O 2.41, O 2.44, O 2.50", "guest_moves_Å": 3.1, "film's_largest_move_Å": 2.5, "lesser_sites_passed": 2}, {"top_eV": 3.02, "neighbours_at_the_top_Å": "O 2.26, O 2.29, O 2.39, O 2.44, Si 2.60", "next_site_eV": 1.46, "neighbours_there_Å": "O 1.92, O 2.24, O 2.27, Si 2.58", "guest_moves_Å": 3.1, "film's_largest_move_Å": 1.8, "lesser_sites_passed": 1}], "film's_bonds_changed_at_the_end": {"broken": {"Si–O": 1}, "made": {"Si–C": 2}}, "lasting_change_in_the_film_eV": -2.81}}}, "doubts": ["Some of these results are doubtful; see the notes after them."], "notes_on_the_results": {"doubts": ["In cell 2 the single points put the barrier far from the search's own, so an electronic state probably differs.", "In the single step over the highest top in cell 3, one of the film's atoms moves 1.5 Å, and the guest only 0.3 Å. That may be what frees the guest, or a lower chain may avoid it."]}, "run_times": ["further relaxations at one charge, in r²SCAN at the searches' cutoff, in our DFT code, 3 runs (117 atoms): 127 to 181 s each on one H100.", "a stretch of the search for hops, in r²SCAN at the searches' cutoff, in our DFT code, 6 runs (117 atoms): 487 to 3,552 s each on one H100.", "searches for saddles and their ends with a learned potential, and not DFT, 6 runs (117 atoms): 492 to 695 s each on one shared H100.", "saddles from proposed paths, in r²SCAN at the searches' cutoff, in our DFT code, 3 runs (117 atoms): 233 to 623 s each on one H100.", "single points in r²SCAN, with the search for lower states, in our DFT code, 10 runs (116 to 117 atoms): 139 to 2,889 s each on 8 vCPUs (AMD EPYC 9755).", "single points in r²SCAN, then r²SCAN+rVV10, then PBEsol, with the search for lower states, in our DFT code, 6 runs (117 atoms): 239 to 1,008 s each on 8 vCPUs (AMD EPYC 9755).", "single points in HSE06, then DD-PBE0, with the search for lower states, in our DFT code, 6 runs (117 atoms): 32 to 53 s each on one H100.", "relaxations of the film with the guest taken out, in r²SCAN at the searches' cutoff, in our DFT code, 3 runs (116 atoms): 250 to 509 s each on 4 vCPUs (AMD EPYC 9755).", "bands that could complete a lower chain, in r²SCAN at the searches' cutoff, in our DFT code, 2 runs (117 atoms): 30 to 223 s each on one H100."]}